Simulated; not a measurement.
{"formula": "Si2HI", "space_group": "P2_1", "property": "one free layer's structure and bands, and the energy to peel it off the crystal", "method": {"name": "r²SCAN+rVV10, with HSE06 for the gap that is marked so", "program": "dft", "known_error": "In our tests its exfoliation energies lay within the wide scatter of measurements for three crystals and 35% under the one measurement for a fourth, the gaps of 11 monolayers were on average a fifth narrower than tunnelling spectra give on a substrate (which itself narrows them), and the ionisation energies of three dichalcogenides were within 0.15 eV of the usual values on a substrate, so that with the narrow gaps their affinities came out 0.4 to 0.6 eV too large, while wide-gap BN's ionisation energy was 1.5 eV too small. Those tests were all without HSE06."}, "notes": ["The layer's other figures leave out spin–orbit coupling.", "The shortest contact between the crystal's layers is H–I.", "The layer was relaxed with about 14 Å of vacuum between its images, keeping its symmetry, and wasn't tested for distortions or unstable vibrations. Its cell is converged to about 0.3% by its stress, with any steps made between relaxations in fixed cells.", "The space group and the ground state are the bulk crystal's, as are the sizes of the errors in the later notes, though their warnings about the method hold for the layer too.", "The remaining notes are on the crystal's structure and ground state.", "The gap in r²SCAN+rVV10 is typically 20 to 30% too narrow, by our tests."], "caution": "Some of these results are doubtful; see the notes after them.", "structure": {"free_layer": {"layer_group_in_its_standard_setting": "p2_111", "cell": {"a": 3.949, "b": 6.62, "gamma": 90.0}, "columns": ["element", "x", "y", "height_Å"], "atoms": [["Si", 0.0006, 0.9224, -0.395], ["Si", 0.5013, 0.4146, -0.32], ["Si", 0.0013, 0.5854, 0.32], ["Si", 0.5006, 0.0776, 0.395], ["H", 0.0003, 0.9257, -1.885], ["H", 0.5003, 0.0743, 1.885], ["I", 0.4702, 0.4154, -2.788], ["I", 0.9702, 0.5846, 2.788]], "relaxed_in": "r²SCAN+rVV10"}, "bulk_crystal": {"cell": {"a": 6.609, "b": 3.944, "c": 8.053, "beta": 105.67}, "sites": [["Si", "2a", 0.0946, 0, 0.0506], ["Si", "2a", 0.4013, 0.0002, 0.9581], ["H", "2a", 0.1537, 0.9997, 0.2429], ["I", "2a", 0.2964, 0.028, 0.6399]], "relaxed_in": "r²SCAN+rVV10", "starting_structure": "a calculated one from the Alexandria database"}}, "values": {"exfoliation_energy_meV_per_Å2": 12.2, "exfoliation_energy_meV_per_atom": 40, "layer_band_gap_eV": 1.49, "layer_gap_is_direct": true, "layer_valence_top_at": "Γ", "layer_conduction_bottom_at": "Γ", "layer_band_gap_hse06_eV": 1.99, "layer_band_gap_with_spin_orbit_eV": 1.47, "layer_ionisation_energy_eV": 5.26, "layer_electron_affinity_eV": 3.76, "layer_magnetic_order": "none", "layer_thickness_between_outermost_nuclei_Å": 5.58, "layer_strain_when_freed_percent": {"least": 0.1, "greatest": 0.2}, "layer_spacing_in_the_crystal_Å": 7.75, "shortest_contact_between_layers_Å": 3.08}, "ground_state": {"method": "r²SCAN+rVV10", "program": "dft", "energy_above_hull_meV_per_atom": 54, "magnetic_order": "none"}, "notes_on_the_results": {"notes": ["Where the edges lie is less sure than the gap, since other valleys may come close.", "In HSE06, by the DFT code, at the same positions and without spin–orbit coupling, the layer's gap is 1.99 eV, direct or nearly so. The crystal's gap in HSE06 is 1.84 eV.", "In the DFT code's r²SCAN+rVV10, the layer's gap is 1.47 eV with spin–orbit coupling and 1.50 eV without."]}, "run_times": {"this_property": ["r²SCAN+rVV10 single point, 8 runs (8 atoms): from 11 s (15 k-points, cell with vacuum) to 25 s (96 k-points) on 4 vCPUs (Intel Xeon), summing to 2.5 min.", "r²SCAN+rVV10 relaxation in a fixed cell, 5 runs (8 atoms): from 10 s (24 k-points, cell with vacuum, 6 steps) to 14 s (96 k-points, 7 steps) on 16 vCPUs (Intel Xeon), summing to 58 s.", "r²SCAN+rVV10 single point with band energies, 2 runs (8 atoms, bands at 51 k-points): 14 s (24 k-points, cell with vacuum) and 20 s (18 k-points) on 16 vCPUs (Intel Xeon).", "r²SCAN+rVV10 single point with band energies, 2 runs (8 atoms, bands at 26 k-points): 19 s (18 k-points) and 40 s (24 k-points, cell with vacuum) on 4 vCPUs (Intel Xeon).", "HSE06 single point with band energies (8 atoms, 30 k-points, bands at 1 k-point): 20 s on 32 vCPUs (Intel Xeon).", "HSE06 single point with band energies (8 atoms, 72 k-points, bands at 2 k-points): 18 s on 16 vCPUs (Intel Xeon).", "r²SCAN+rVV10+SOC single point with band energies (8 atoms, 15 k-points, bands at 11 k-points, cell with vacuum): 17 s on 16 vCPUs (Intel Xeon).", "Together these used 58 vCPU-minutes."]}}